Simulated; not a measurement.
{"formula": "LaAu2Ge2", "space_group": "I4/mmm", "property": "sound speeds, the Debye temperature, and rough estimates of the thermal conductivity", "method": {"name": "Christoffel's equation for sound, starting from the crystal as relaxed in vdW-DF-cx", "program": "VASP 6.6.1", "run_in": "vdW-DF-cx", "by_quantity": ["Debye temperature, longitudinal speed of sound, transverse speed of sound: vdW-DF-cx, from the elastic constants"], "in_general": "The elastic constants, from strained cells in the ground state's own method, give the speeds and the Debye temperature. Cahill's model gives the conductivity of a glass, and Slack's formula a rough one for the crystal, with no scattering calculated and the anharmonicity guessed from Poisson's ratio. In our test on 51 measured crystals, with r²SCAN's elastic constants, Slack's was typically off by a factor of 2.6, either way. The ground state's own program gives the stresses. Our own scripts fit the elastic constants to them, and apply the published formulas."}, "structure": {"cell": {"a": 4.427, "c": 10.438}, "sites": [["La", "2a", 0, 0, 0], ["Au", "4d", 0, 0.5, 0.25], ["Ge", "4e", 0, 0, 0.3827]], "relaxed_in": "vdW-DF-cx", "starting_structure": "a calculated one from the Alexandria database"}, "values": {"longitudinal_sound_speed_of_a_polycrystal_in_km/s": 3.75, "shear_sound_speed_of_a_polycrystal_in_km/s": 1.87, "Debye_mean_of_the_sound_speeds_in_km/s": 2.08, "highest_sound_speed_in_any_direction_in_km/s": 3.95, "lowest_sound_speed_in_any_direction_in_km/s": 1.55, "acoustic_impedance_of_a_polycrystal_in_MRayl": 41.3, "Debye_temperature_from_the_elastic_constants_in_K": 227, "least_lattice_thermal_conductivity_at_300_K_by_Cahill's_model_in_W/(m_K)": 0.53, "lattice_thermal_conductivity_at_300_K_by_Slack's_formula_in_W/(m_K)": null}, "notes_on_the_results": {"notes": ["Sound, from the elastic constants by VASP's vdW-DF-cx: in a polycrystal 3.75 km/s lengthwise and 1.87 in shear, from a bulk modulus of 103 GPa, a shear modulus of 38.4 GPa and a density of 11.01 g/cm³. Its acoustic impedance is 41.3 MRayl.", "The three waves' speeds in km/s are 3.75, 2.11 and 1.57 along a; 3.75, 2.11 and 2.11 along c. Over all directions they range from 1.55 to 3.95.", "Debye temperature: 227 K, from a mean speed of 2.08 km/s, which is over the single crystal's directions and weights the slowest waves most.", "Cahill's model gives 0.53 W/(m K) at 300 K for the conductivity that its lattice would have as a glass, which is roughly the least that it could have.", "In vdW-DF-cx it is a metal, whose electrons carry and scatter heat, so Slack's estimate is left out."]}, "run_times": {"this_calculation": ["The learned potential PET-OMat, finite-difference Hessian to precondition DFT's relaxation, 4 runs (5 atoms): 10 to 12 s each on 4 vCPUs (Intel Xeon), summing to 45 s.", "VASP, vdW-DF-cx relaxation in a fixed cell for the elastic constants, 4 runs (5 atoms, 15×15×15 k-mesh): from 12 min (2 steps) to 70 min (3 steps) on 16 vCPUs (AMD EPYC), summing to 2.6 h.", "Together these used 42 vCPU-hours."]}}